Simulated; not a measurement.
{"formula": "BaPt4Si4", "space_group": "I4/m", "property": "relaxed structure and formation energy", "method": {"name": "r²SCAN", "program": "our DFT code", "known_error": "On alloys and other crystals with few anions or none in our tests, it missed measured formation enthalpies by 0.05 eV per atom and volumes by 1.5% on average. Its competing phases and elements may have used any of our builds. Put on one zero, their energies agreed within 0.13 meV per atom in nine of ten, but about one magnetic run in fifty ended in another state."}, "notes": ["The values with spin–orbit coupling rest on a further run, with no atom moved. All the others leave it out. In our tests on six compounds, our DFT code and VASP differed by 0.01 eV per atom on average in the coupling's effect on the formation energy.", "The hull is built from a list of measured and predicted phases of these elements, in the same method. Most of those were relaxed by a learned potential and then loosely by DFT, which in a few left the potential's cell as it was.", "In our tests the cohesive energies of 22 transition metals missed by 0.4 eV per atom on average, and a compound carries its elements' errors in proportion.", "The states at the Fermi level are averaged over about 0.1 eV.", "The formation energy is relative to bcc Ba, fcc Pt and diamond Si.", "Our list of phases has no other structure of this formula, so none was compared."], "values": {"formation_energy_eV_per_atom": -0.877, "energy_above_hull_meV_per_atom": 5, "cohesive_energy_eV_per_atom": 5.7, "band_gap_eV": 0.0, "states_at_fermi_level_per_eV_per_atom": 0.22, "unenhanced_sommerfeld_coefficient_mJ_per_K2_per_mol_of_atoms": 0.52, "density_g_per_cm3": 10.27, "volume_Å3_per_atom": 18.5, "magnetic_order": "none", "formation_energy_with_spin_orbit_eV_per_atom": -0.851, "band_gap_with_spin_orbit_eV": 0.0, "states_at_fermi_level_with_spin_orbit_per_eV_per_atom": 0.22, "dimensions_of_bonding": 3, "is_polar": false, "nearest_neighbours_Å": {"Pt–Si": 2.4, "Ba–Pt": 3.28}, "neighbours": {"Ba": "12 Pt (4 at 3.28 and 8 at 3.78 Å) and 4 Si at 3.46 Å [8 more Si at 4.08 Å]", "Pt": "5 Si at 2.40 to 2.65 Å, 2 Pt at 2.94 Å and 3 Ba (1 at 3.28 and 2 at 3.78 Å) [4 more Pt at 3.77 Å]", "Si": "5 Pt at 2.40 to 2.65 Å, 5 Si (1 at 2.79 and 4 at 3.03 Å) and 1 Ba at 3.46 Å [2 more Ba at 4.08 Å]"}, "lowest_mixture_of_other_formulas": [{"formula": "BaPt2Si2", "space_group": "C2/c", "share_of_atoms": 0.556, "formation_energy_eV_per_atom": -1.036, "structure_is_by_analogy": true}, {"formula": "PtSi", "space_group": "Pnma", "share_of_atoms": 0.444, "formation_energy_eV_per_atom": -0.69, "structure_is_from": "the Materials Project"}], "energy_above_that_mixture_meV_per_atom": 5}, "structure": {"cell": {"a": 8.508, "c": 4.6}, "sites": [["Ba", "2a", 0, 0, 0], ["Pt", "8h", 0.1871, 0.3375, 0], ["Si", "8h", 0.1203, 0.6114, 0]], "relaxed_in": "r²SCAN", "before_relaxation": {"source": "a calculated one, made by putting other elements into a structure from the Materials Project or the Crystallography Open Database and relaxing it with the learned potential PET-OMat", "space_group": "I4", "cell": {"a": 8.556, "c": 4.649}, "sites": [["Ba", "2a", 0, 0, 0], ["Pt", "8c", 0.1657, 0.3175, 0.6085], ["Si", "8c", 0.1119, 0.6179, 0.6087]]}}, "notes_on_the_results": {"notes": ["DFT reaches this structure both by itself and after a learned potential has taken the relaxation's first steps. No distortion of lower symmetry was looked for, except any that an order of spins or orbitals brings, so the crystal may be unstable against one.", "The crystal's relaxation began in space group I4 with 9 atoms in the primitive cell, and ended within 0.03 Å of the higher symmetry of space group I4/m.", "The relaxed crystal is itself among the listed phases, one from Alexandria.", "No lower state came from starting with parallel spins.", "Its electrons could fill whole bands, but these overlap the next by at least 0.78 eV."]}, "run_times": {"relaxation_and_ground_state": ["Our DFT code, r²SCAN single point, 6 runs (9 atoms): from 5 s (81 k-points, spin-polarised) to 25 s (648 k-points) on 4 vCPUs, summing to 58 s.", "Our DFT code, r²SCAN relaxation, 2 runs (9 atoms): 9 s (96 k-points, 5 steps) and 21 s (256 k-points, 6 steps) on 4 vCPUs (Intel Xeon 6975P-C).", "Our DFT code, r²SCAN single point with band energies (9 atoms, 320 k-points, bands at 193 k-points): 45 s on 4 vCPUs (Intel Xeon Platinum 8488C).", "Our DFT code, r²SCAN single point with density of states (9 atoms, 192 k-points, 1,536-point k-mesh for the density of states): 11 s on 4 vCPUs (AMD EPYC 9R45).", "Our DFT code, r²SCAN+SOC single point with density of states (9 atoms, 192 k-points, 1,536-point k-mesh for the density of states): 4 s on one H100 GPU.", "Together these used 9.6 vCPU-minutes and 4 s of an H100."]}}